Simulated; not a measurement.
{"property": "formation energy and charge levels of a defect in a 2D semiconductor or insulator", "host": "monolayer PdSe₂ (pentagonal)", "formula": "PdSe2", "defect": "Ir on a site of Pd beside a vacancy on a site of Se", "symbol": "Ir_Pd–v_Se", "series": ["Atoms on a site of Pd, beside a vacancy on a site of Se, in monolayer PdSe₂, with what is put in changing", "Monolayers with Ir on the site of a cation beside a vacancy on the site of an anion, with the host changing"], "method": "Plane-wave PAW DFT in our DFT code, on a free-standing monolayer that repeats only in its plane, with no symmetry and no vibrations. r²SCAN+rVV10 made 90 rough relaxations in a cell of 48 sites at one k-point, from different sites, remade bonds, random moves and net spins, and from the lowest neutral shapes among 120 relaxations in a learned potential. The search had no starts from the learned potential PET-MAD. In 3,051 other cases its starts gave a neutral form over 0.1 eV (4% of a typical gap) below the other first starts' in 1.0%, and such a form of another defect in 2.4%. That test covered only neutral states. r²SCAN+rVV10 relaxed the lowest few at each charge in the main cell of 72 sites at Γ, and HSE06, which has no dispersion here, relaxed the lowest few of those, and each charge's shape at the next. r²SCAN+rVV10 also tried HSE06's lowest. rev-vdW-DF2 relaxed only r²SCAN+rVV10's lowest, or failing that HSE06's. Each of these three functionals has its own lattice, which is held. Forces were brought under 0.025 eV/Å. The charges from −2 to +2 were tried. The screened hybrid is a single point on HSE06's structure. It is r²SCAN with a share of exact exchange that follows the sheet's calculated screening, from 7% at short range to 100% at long range. Spin–orbit coupling is only in the values that name it, which are single points with any moment along the normal. Each listed charge's lowest state in the main cell was tested by our DFT code's search for lower electronic states. A charged cell is corrected to a lone defect by our own form of the dielectric-slab correction (after Komsa and others, Phys. Rev. X 4, 031044), with r²SCAN+rVV10's static polarisabilities and the far atoms' potentials.", "lab_check_and_known_error": "This kind missed its lab check for levels, sites and ionisation energies, and passed it for the type of doping. The levels were measured by tunnelling in Mo and W dichalcogenides on substrates, while these sheets are free, and are themselves uncertain by 0.1 to 0.35 eV. With spin–orbit shifts added, HSE06's one-electron levels missed 21 measured depths by 0.30 eV on average (14% of the gap, against a mark of 10%), mostly by being shallower, and ordered 87% of clearly different pairs rightly. Its charge transition levels missed 12 by 0.29 eV (15%), the screened hybrid's by 0.27 (14%), and both ordered only 55% rightly. HSE06 had the measured type of doping in 24 of 26 cases, and the site, shape or spin in 10 of 14, some of them measured on thicker crystals, and two hosts' ionisation energies missed by 3% on average. Before doubtful measurements were set aside those were 25 of 29, 10 of 15 and, for three hosts, 6%. No formation energy was checked against a measurement. In r²SCAN+rVV10, and mostly in Mo and W dichalcogenides, a cell about twice as large moved formation energies and levels by 0.02 eV on average (under 1% of the mean energy or gap), though a shallow carrier's can move by 0.2. In that functional VASP repeated 49 formation energies to 0.02 eV on average (0.7% of their mean size), and 99 levels to under 0.01 eV (0.3% of the gap). In 59 cases from across this kind, a search with three times the starts found an HSE06 state that was over 0.1 eV lower (4% of a typical gap) at 10 of 195 charges, by up to 0.85 eV, though at none in a Mo or W dichalcogenide.", "definitions": "A defect counts as named while its guests stay near their sites and no other atom leaves its own by most of a bond. Other defects of the same atoms, such as swaps, weren't searched in full. Charge transition levels are thermodynamic, between the lowest shapes and spins found at each charge, and include the weakly screened energy of charging a sheet in vacuum. Of the band gaps, only the screened hybrid's and G₀W₀'s have that energy too, so a level just beyond another method's edge (a negative depth) can be inside a free sheet's gap. The screened hybrid's depths can be a few tenths of an eV too large, as its gap is mostly wider than G₀W₀'s and lacks spin–orbit coupling. A substrate or a dielectric would narrow the gap, and make donors and acceptors shallower. A carrier spreads over the cell if its mean weight on the outer half of the atoms is over 60% of that on all. A charge that is only such a carrier isn't counted, and a method that doesn't hold a charge has no value for its levels. A defect that is positive at mid-gap acts as a donor, and one that is negative as an acceptor, while a neutral one may still be a deep trap. There two charges are given where a level lies within 0.1 eV, and a neutral defect's spread carrier counts as given up. The screening length is 2π times the in-plane polarisability. One-electron levels are Kohn–Sham eigenvalues above that method's valence band, aligned by the far atoms with no charge correction. They're among the ten bands on either side of the last filled one, less those that spread over the cell. Without spin or spin–orbit coupling each holds two electrons. HSE06's solid reservoirs have r²SCAN+rVV10's cells, which are scaled to its own minimum unless they hold layers, chains or molecules. In a limit that is rich in one of the host's elements, the monolayer sets the other's, and no further compound is considered. A method in which the monolayer is unstable against its elements has no such limits. Heights count from the bent sheet, and nearest atoms are in Å from the defect's middle, with z along the normal. Moments are Hirshfeld's. A small v is a vacancy.", "notes": ["In HSE06 at the charges 0 and +1 the empty site lies about 3.6 Å from the Ir's, and not among its nearest at 2.4 Å, so the pair's name fits loosely.", "HSE06 suits metals poorly, so its formation energies that rest on metallic Pd are less sure, though the levels don't rest on that. In HSE06, r²SCAN+rVV10 and rev-vdW-DF2 that metal has a cohesion of about 3.0, 4.4 and 4.0 eV an atom.", "HSE06 suits metals poorly, so its formation energies that rest on metallic Ir are less sure, though the levels don't rest on that. In HSE06, r²SCAN+rVV10 and rev-vdW-DF2 that metal has a cohesion of about 6.4, 7.6 and 7.7 eV an atom.", "In r²SCAN+rVV10 neutral Ir_Pd–v_Se is metastable, since the same atoms are lower as another defect, which is described at the end. No barrier between them was calculated, and no other neutral value is of that form.", "Ir_Pd–v_Se(0) is counted, in r²SCAN+rVV10 and the runs that start from it, with another shape. There: One Ir lies 0.33 Å along the normal and 0.35 Å sideways from a site of Pd, with 4 Se at 2.37, 2.41 (×2) and 2.60 Å. A site of Se is empty, and around it Pd–Se is 3.24 Å, against 3.75 Å in the perfect sheet. The two sites are 2.44 Å apart. The sheet bends by 0.2 Å across the cell.", "At the charge +2, r²SCAN+rVV10 didn't hold a further hole at the defect.", "In HSE06 the level to the charge -2 lies well inside the conduction band, and isn't listed."], "host_values": {"lattice_constants_Å": {"HSE06": [5.681, 5.846], "rev-vdW-DF2": [5.678, 5.882]}, "bonds_in_HSE06_Å": {"Se–Se": [2.37], "Pd–Se": [2.43, 2.44]}, "band_gap_eV": {"HSE06": 2.21, "screened hybrid": 2.8, "rev-vdW-DF2": 1.39, "G₀W₀ from r²SCAN, on HSE06's structure": 2.54}, "valence_band_from_the_vacuum_eV": {"HSE06": -5.97, "screened hybrid": -6.3, "rev-vdW-DF2": -5.6}, "formation_energy_eV_per_formula_unit": {"HSE06": -1.3, "rev-vdW-DF2": -0.38}}, "formation_energy_when_neutral_eV": {"caution": "Some of these results are doubtful; see the notes after them.", "from fcc Ir, fcc Pd and solid Se (P3_121)": {"HSE06": 3.68, "rev-vdW-DF2": 3.43}, "on the two limits": "They are lower bounds, since a guest's own compounds with the host's elements may form first, which can raise them by several eV.", "Se-rich, with Ir from fcc Ir": {"HSE06": 2.38, "rev-vdW-DF2": 3.05}, "Pd-rich, with Ir from fcc Ir": {"HSE06": 3.03, "rev-vdW-DF2": 3.24}, "notes_on_the_results": {"caution": ["At the charge 0, r²SCAN+rVV10 has another shape or spin than HSE06, and rev-vdW-DF2 starts from that. At the charge 0 the same atoms were 0.1 eV lower as another defect, in r²SCAN+rVV10, which isn't counted."]}}, "charge_with_the_Fermi_level_at_mid_gap": {"HSE06": "0", "screened hybrid": "0", "rev-vdW-DF2": "0"}, "charges_stable_within_the_gap": {"HSE06": [1, 0, -1], "screened hybrid": [1, 0, -1]}, "charge_transition_levels": [{"transition": "(+1/0)", "caution": "Some of these results are doubtful; see the notes after them.", "from_the_vacuum_eV": {"HSE06": -5.79, "screened hybrid": -5.79, "rev-vdW-DF2": -5.67}, "above_the_valence_band_eV": {"HSE06": 0.18, "screened hybrid": 0.51, "rev-vdW-DF2": -0.07}, "below_the_conduction_band_eV": {"HSE06": 2.03, "screened hybrid": 2.29, "rev-vdW-DF2": 1.47}, "notes_on_the_results": {"caution": ["At the charge 0, r²SCAN+rVV10 has another shape or spin than HSE06, and rev-vdW-DF2 starts from that. At the charge 0 the same atoms were 0.1 eV lower as another defect, in r²SCAN+rVV10, which isn't counted."]}}, {"transition": "(0/-1)", "caution": "Some of these results are doubtful; see the notes after them.", "from_the_vacuum_eV": {"HSE06": -4.25, "screened hybrid": -4.34, "rev-vdW-DF2": -4.69}, "above_the_valence_band_eV": {"HSE06": 1.72, "screened hybrid": 1.96, "rev-vdW-DF2": 0.91}, "below_the_conduction_band_eV": {"HSE06": 0.49, "screened hybrid": 0.85, "rev-vdW-DF2": 0.49}, "notes_on_the_results": {"caution": ["At the charge 0, r²SCAN+rVV10 has another shape or spin than HSE06, and rev-vdW-DF2 starts from that. At the charge 0 the same atoms were 0.1 eV lower as another defect, in r²SCAN+rVV10, which isn't counted."]}}], "agreement_of_the_methods": "HSE06, r²SCAN+rVV10 and rev-vdW-DF2 agree on the sign of the formation energy from the elements, and span 0.25 eV, or 7% of the largest. HSE06, screened hybrid, r²SCAN+rVV10 and rev-vdW-DF2 agree on its charge at mid-gap. From the vacuum, the 4 functionals' (+1/0) levels span 0.20 eV, or 9% of HSE06's gap. From the vacuum, the 4 functionals' (0/-1) levels span 0.44 eV, or 20% of HSE06's gap.", "states": [{"charge": 1, "method": "HSE06", "net_spin_μB": 2, "structure": "One Ir lies 0.18 Å along the normal and 0.20 Å sideways from a site of Pd, with 4 Se at 2.37, 2.40 (×2) and 2.45 Å. A site of Se is empty, and around it Pd–Pd is 4.04 Å, against 4.08 Å in the perfect sheet and Pd–Se is 3.09 and 3.23 Å, against 3.60 and 3.74 Å in the perfect sheet. The two sites are 3.60 Å apart. The sheet bends by 0.2 Å across the cell.", "largest_moments_μB": ["Ir 0.95", "Se 0.46", "Se 0.21", "Pd 0.05"], "Bader_charges_e": ["Ir +0.22"], "one_electron_levels_in_the_gap_eV": {"HSE06": ["1.47: up, empty, 53% on Se, 45% on Pd", "1.64: up, empty, 53% on Se, 45% on Pd", "1.01: down, empty, 45% on Se, 36% on Ir, 19% on Pd", "1.15: down, empty, 56% on Se, 32% on Ir, 12% on Pd", "1.55: down, empty, 52% on Se, 42% on Pd, 6% on Ir", "1.69: down, empty, 52% on Se, 42% on Pd, 6% on Ir"]}, "charge_correction_eV": 0.62, "nearest_atoms": ["Ir 1.64 -0.29 -0.24", "Se -0.69 -0.77 0.00", "Se 2.37 -2.52 -0.56", "Pd -3.77 -0.46 0.05", "Se 3.96 0.31 -0.75", "Se 1.28 1.84 0.81", "Pd -0.96 2.44 0.09", "Se -3.17 3.11 -0.68", "Se -3.33 -2.65 -0.87", "Se -4.42 1.79 0.82", "Se 5.26 -1.06 0.71", "Pd -1.13 -3.24 -0.12", "Se 2.45 3.24 -0.73", "Se 1.04 -3.94 0.76"], "next_states_found": [{"higher_by_eV": {"HSE06": 0.25}, "net_spin_μB": 0, "structure": "One Ir lies 0.49 Å along the normal and 0.38 Å sideways from a site of Pd, with 4 Se at 2.31, 2.38, 2.48 and 2.52 Å. A site of Se is empty, and around it Pd–Se is 3.34 Å, against 3.74 Å in the perfect sheet. The two sites are 2.44 Å apart. The sheet bends by 0.3 Å across the cell."}]}, {"charge": 0, "method": "HSE06", "net_spin_μB": 1, "structure": "One Ir lies 0.06 Å along the normal and 0.14 Å sideways from a site of Pd, with 4 Se at 2.38 and 2.42 (×3) Å. A site of Se is empty, and around it Pd–Pd is 3.99 Å, against 4.08 Å in the perfect sheet and Pd–Se is 3.06 and 3.24 Å, against 3.60 and 3.74 Å in the perfect sheet. The two sites are 3.60 Å apart. The sheet bends by 0.2 Å across the cell.", "largest_moments_μB": ["Ir 0.65", "Se 0.27"], "Bader_charges_e": ["Ir +0.16"], "one_electron_levels_in_the_gap_eV": {"HSE06": ["0.07: up, filled, 60% on Se, 24% on Ir, 16% on Pd", "0.20: up, filled, 64% on Se, 20% on Pd, 16% on Ir", "1.64: up, empty, 52% on Se, 45% on Pd", "1.81: up, empty, 53% on Se, 45% on Pd", "0.06: down, filled, 61% on Se, 20% on Pd, 19% on Ir", "0.28: down, filled, 58% on Se, 24% on Ir, 18% on Pd", "1.66: down, empty, 52% on Se, 45% on Pd", "1.73: down, empty, 46% on Se, 32% on Pd, 22% on Ir", "1.92: down, empty, 47% on Se, 26% on Ir, 26% on Pd"]}, "nearest_atoms": ["Ir 1.67 -0.31 -0.03", "Se -0.70 -0.75 -0.11", "Pd -3.75 -0.43 0.05", "Se 2.33 -2.54 -0.75", "Se 3.90 0.33 -0.74", "Se 1.20 1.86 0.84", "Pd -1.00 2.47 0.07", "Se -3.22 3.14 -0.73", "Se -3.33 -2.60 -0.91", "Se -4.44 1.82 0.80", "Se 5.22 -1.06 0.69", "Pd -1.13 -3.23 -0.20", "Se 1.05 -3.91 0.68", "Se 2.39 3.25 -0.69"], "next_states_found": [{"higher_by_eV": {"HSE06": 0.17}, "net_spin_μB": 1, "structure": "One Ir lies 0.33 Å along the normal and 0.34 Å sideways from a site of Pd, with 4 Se at 2.37, 2.42 (×2) and 2.64 Å. A site of Se is empty, and around it Pd–Se is 3.28 Å, against 3.74 Å in the perfect sheet. The two sites are 2.44 Å apart. The sheet bends by 0.1 Å across the cell."}]}, {"charge": -1, "method": "HSE06", "net_spin_μB": 0, "structure": "One Se lies 0.21 Å inwards and 1.34 Å sideways from a site of Se, with 2 Pd at 2.51 and 2.82 Å and 1 Ir at 2.55 Å. From it, that site's other neighbours are 1 Pd at 3.34 Å. One Ir lies 0.16 Å along the normal and 0.25 Å sideways from a site of Pd, with 4 Se at 2.32, 2.36, 2.43 and 2.55 Å. A site of Se is empty. The sheet bends by 0.2 Å across the cell.", "Bader_charges_e": ["Se -0.47", "Ir +0.02"], "one_electron_levels_in_the_gap_eV": {"HSE06": ["0.09: filled, 65% on Se, 22% on Pd, 13% on Ir", "0.42: filled, 59% on Ir, 32% on Se, 9% on Pd", "0.67: filled, 47% on Se, 37% on Ir, 16% on Pd", "0.80: filled, 44% on Se, 41% on Ir, 15% on Pd", "1.89: empty, 52% on Se, 44% on Pd"]}, "charge_correction_eV": 0.69, "nearest_atoms": ["Se -0.53 -0.33 -0.64", "Ir 1.93 0.20 -0.19", "Pd -3.28 -0.04 -0.07", "Se 4.15 0.80 -0.69", "Se 2.67 -2.04 -0.80", "Se 1.48 2.25 0.79", "Pd -0.63 2.96 -0.07", "Pd -0.79 -2.81 -0.35", "Se -2.98 -2.20 -1.02", "Se 1.38 -3.43 0.60", "Se -2.86 3.64 -0.93", "Se -3.99 2.27 0.61", "Se 5.55 -0.60 0.71", "Se 2.73 3.72 -0.66"], "next_states_found": [{"higher_by_eV": {"HSE06": 0.07}, "net_spin_μB": 2, "structure": "One Ir lies 0.05 Å sideways from a site of Pd, with 4 Se at 2.38 (×2) and 2.42 (×2) Å. A site of Se is empty, and around it Pd–Pd is 4.07 Å, against 4.08 Å in the perfect sheet and Pd–Se is 3.14 and 3.45 Å, against 3.60 and 3.74 Å in the perfect sheet. The two sites are 3.60 Å apart. The sheet bends by 0.2 Å across the cell."}, {"higher_by_eV": {"HSE06": 0.07}, "net_spin_μB": 0, "structure": "One Ir lies 0.16 Å along the normal and 0.20 Å sideways from a site of Pd, with 4 Se at 2.32, 2.35, 2.42 and 2.81 Å. A site of Se is empty, and around it Pd–Se is 3.17 Å, against 3.74 Å in the perfect sheet. The two sites are 2.44 Å apart."}]}], "lowest_neutral_shapes_of_the_search": [{"method": "r²SCAN+rVV10, roughly, in the small cell", "above_the_lowest_eV": 0.0, "net_spin_μB": 1, "structure": "One Ir lies 0.31 Å along the normal and 0.33 Å sideways from a site of Pd, with 4 Se at 2.37, 2.40 (×2) and 2.61 Å. A site of Se is empty, and around it Pd–Se is 3.25 Å, against 3.75 Å in the perfect sheet. The two sites are 2.44 Å apart. The sheet bends by 0.1 Å across the cell."}, {"method": "r²SCAN+rVV10, roughly, in the small cell", "above_the_lowest_eV": 0.31, "net_spin_μB": 1, "structure": "One Ir lies 0.41 Å along the normal from a site of Pd, with 3 Se at 2.33 (×2) and 2.40 Å. A site of Se is empty, and around it Pd–Se is 2.78 Å, against 3.58 Å in the perfect sheet. The two sites are 2.43 Å apart. Of the host's atoms, these have drawn together: Pd–Se from 3.58 to 2.78 Å. The sheet bends by 0.2 Å across the cell."}], "the_same_neutral_atoms_as_another_defect": {"lower_by_eV": {"HSE06": -0.01}, "method": "HSE06", "net_spin_μB": 1, "structure": "One Ir lies 0.09 Å along the normal and 0.11 Å sideways from a site of Pd, with 4 Se at 2.38 (×2) and 2.41 (×2) Å. A site of Se is empty, and around it Pd–Pd is 4.00 Å, against 4.08 Å in the perfect sheet and Pd–Se is 2.92 and 3.37 Å, against 3.60 and 3.74 Å in the perfect sheet. The two sites are 3.75 Å apart. Of the host's atoms, these have drawn together: Pd–Se from 3.60 to 2.92 Å. The sheet bends by 0.2 Å across the cell."}, "run_times": ["r²SCAN+rVV10 single point in our DFT code (48 atoms): 26 s on 4 vCPUs (AMD EPYC).", "r²SCAN+rVV10 rough relaxations of the search, up to eight in turn, in our DFT code, 20 runs (47 atoms): 141 to 2,860 s each on 4 vCPUs (AMD EPYC 9755).", "relaxations with a learned potential, and not DFT (47 atoms): 5 s on one shared H100.", "r²SCAN+rVV10 single point in our DFT code, 6 runs (71 to 72 atoms): 35 to 192 s each on 16 vCPUs (AMD EPYC, AMD EPYC 9755, Intel Xeon 6975P-C).", "r²SCAN+rVV10 relaxation in our DFT code, 16 runs (71 atoms): 178 to 1,075 s each on 16 vCPUs (AMD EPYC 9755, Intel Xeon Platinum 8488C).", "HSE06 single point in our DFT code (72 atoms): 16 s on one H200.", "HSE06 relaxation in our DFT code, 15 runs (71 atoms): 12 to 29 s each on one H100.", "r²SCAN+rVV10 search for a lower electronic state in our DFT code, 7 runs (71 atoms): 360 to 1,085 s each on 16 vCPUs (AMD EPYC 9755, Intel Xeon 6975P-C).", "HSE06 search for a lower electronic state in our DFT code, 7 runs (71 atoms): 28 to 63 s each on one H100.", "screened hybrid single point in our DFT code (72 atoms): 30 s on one H200.", "screened hybrid single point with a search for a lower electronic state in our DFT code, 4 runs (71 atoms): 53 to 131 s each on one H100.", "rev-vdW-DF2 single point in our DFT code (72 atoms): 23 s on 16 vCPUs (AMD EPYC).", "rev-vdW-DF2 relaxation with a search for a lower electronic state in our DFT code, 4 runs (71 atoms): 106 to 461 s each on 16 vCPUs (AMD EPYC 9755, Intel Xeon 6975P-C).", "r²SCAN+rVV10 spin–orbit single point in our DFT code (72 atoms): 17 s on one H100.", "r²SCAN+rVV10 spin–orbit single point with a search for a lower electronic state in our DFT code, 4 runs (71 atoms): 20 to 43 s each on one H100."]}